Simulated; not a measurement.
{"formula": "Rb3Br2Cl", "space_group": "Immm", "property": "refractive index and optical absorption", "method": {"name": "r²SCAN+rVV10 by independent particles, moved to HSE06's gap, without excitons, local fields, phonons or spin–orbit coupling", "program": "dft", "known_error": "In our tests on 54 crystals with direct gaps over 1.2 eV, it missed the refractive index measured below the gap by 3% on average, while Abbe numbers were about a quarter too high, and absorption near the edge was often only half the measured."}, "notes": ["The onsets rest on HSE06's gap, which is too narrow in such halides, and leave out excitons, which lower a real edge and so take back part of that error. In our tests on five, that gap lay from 1.5 eV under the measured edge of absorption to 0.3 above it.", "The remaining notes are on the crystal's structure and ground state.", "The gap of a halide in r²SCAN+rVV10 is typically 25 to 35% too narrow, by our tests."], "caution": "Some of these results are doubtful; see the notes after them.", "values": {"refractive_index_at_long_wavelengths": 1.58, "electronic_permittivity": 2.51, "refractive_index_at_589_nm": 1.6, "birefringence_at_long_wavelengths": 0.001, "birefringence_at_589_nm": 0.001, "abbe_number": 41, "onset_of_direct_absorption_at_1_per_μm_eV": 5.7, "onset_above_band_gap_eV": 0.04, "onset_of_direct_absorption_at_10_per_μm_eV": 6.54, "direct_absorption_at_589_nm_per_μm": 0, "efficiency_of_an_ideal_solar_cell_0.5_μm_thick_by_direct_absorption_percent": 0.0}, "structure": {"cell": {"a": 4.766, "b": 6.757, "c": 14.318}, "sites": [["Rb", "2a", 0, 0, 0], ["Rb", "4i", 0, 0, 0.3411], ["Br", "4j", 0.5, 0, 0.1689], ["Cl", "2d", 0.5, 0, 0.5]], "relaxed_in": "r²SCAN+rVV10", "starting_structure": "a calculated one from the Alexandria database"}, "ground_state": {"method": "r²SCAN+rVV10", "program": "dft", "energy_above_hull_meV_per_atom": 8, "magnetic_order": "none"}, "notes_on_the_results": {"notes": ["Every transition is moved up by 0.69 eV, which makes the least direct gap 5.66 eV, as in HSE06. That is also its band gap.", "The transition across r²SCAN+rVV10's least direct gap, at Γ, is allowed: its Kane energy 2|p|²/m is 3.94 eV, as a mean over polarisations (5.8 along a, 6.0 along b and 0.00 along c). That is summed over the 2 transitions within about 0.03 eV of the lowest. Another strong transition lies only 0.07 eV higher, and isn't counted.", "The polarisations' onsets lie close together: their spread, from where one reaches 1 per μm to where all do, is 0.07 eV.", "Up to 13 eV, the mean ε₂, smoothed by 0.1 eV, has peaks of 3.8 at 8.4 eV and 3.9 at 10.7 eV.", "Spin–orbit coupling, which is left out, narrows the least direct gap by 0.16 eV, and may move the onsets by as much."]}, "run_times": {"this_property": ["HSE06 single point with band energies (6 atoms, 32 k-points, bands at 3 k-points): 19 s on 16 vCPUs (Intel Xeon).", "r²SCAN+rVV10 single point with independent-particle optics (6 atoms, 64 k-points, 32-point k-mesh for the optics, 64 bands, k·p interpolation between the k-points): 36 s on 4 vCPUs (Intel Xeon).", "r²SCAN+rVV10 single point with independent-particle optics (6 atoms, 64 k-points, 1 k-point for the optics, 21 empty bands): 25 s on 4 vCPUs (Intel Xeon).", "Together these used 9.1 vCPU-minutes."]}}